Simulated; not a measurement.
{"formula": "Y3IrO6", "space_group": "R-3", "property": "phonon spectrum", "method": {"name": "harmonic phonons by finite displacements in r²SCAN", "program": "The DFT code for the forces and phonopy 4.13 for the interpolation, with our own scripts for the force constants and sums", "known_error": "In our tests of r²SCAN on insulators without moments, the highest optical frequency at Γ, without any longitudinal shift, was typically 1.3% from the measured one (91 crystals) and the entropy at 298 K 1.2% (62), with nine in ten within about 6 and 4%, but one soft polar mode was 30% too low."}, "notes": ["The force constants are from frozen waves at 4 distinct wavevectors, on a superlattice that is at least 13 Å across.", "The LO–TO splitting is from Born charges and ε∞ found by perturbation theory with r²SCAN.", "The optical frequencies at Γ are without the shift of the longitudinal modes.", "The sums over the modes are given whether or not the crystal survives to each temperature, and leave out anharmonicity and thermal expansion.", "An instability between the calculated wavevectors could be missed, as could a weak one to a uniform strain.", "The Debye temperature is that of a Debye spectrum with the same mean frequency, and can lie far from the usual one, which rests on the sound waves.", "The dispersion's lines are in the reciprocal axes of the conventional cell, and run from Γ up to the wave that doubles the primitive cell. A point with * is interpolated, which is least sure for the lowest branches, and can make a real mode imaginary. At ζ = 0 the longitudinal modes have their shift for that direction.", "Wavevectors q are in the reciprocal axes of the conventional cell.", "The values leave out spin–orbit coupling.", "The remaining notes are on the crystal's structure and ground state.", "In our tests on compounds of Rh, Ir, Pd, Pt or Au with oxygen or a halogen, the gap in r²SCAN was typically 30 to 50% narrower than HSE06's, which may itself be too wide.", "With spin–orbit coupling a gap in r²SCAN is usually too narrow, so it needn't be nearer the real one than the gap without."], "structure": {"cell": {"a": 9.669, "c": 9.996}, "sites": [["Y", "18f", 0.0464, 0.267, 0.1865], ["Ir", "3a", 0, 0, 0], ["Ir", "3b", 0, 0, 0.5], ["O", "18f", 0.0305, 0.197, 0.8939], ["O", "18f", 0.0366, 0.2094, 0.4017]], "relaxed_in": "r²SCAN", "starting_structure": "a calculated one from the Alexandria database"}, "values": {"has_imaginary_modes": false, "highest_frequency_cm-1": 652, "optical_frequencies_at_gamma_cm-1": [104, 107, 107, 119, 136, 141, 141, 150, 150, 153, 161, 185, 185, 186, 186, 232, 232, 232, 236, 236, 237, 264, 264, 286, 298, 313, 313, 347, 354, 356, 356, 358, 358, 379, 403, 411, 411, 414, 415, 415, 453, 453, 466, 475, 475, 494, 495, 495, 540, 566, 566, 568, 568, 609, 624, 624, 639], "highest_longitudinal_frequency_at_gamma_cm-1": 647, "frequencies_at_zone_boundary_cm-1": {"q = (1/2, 0, 1/2)": [52, 63, 73, 87, 110, 115, 128, 131, 136, 140, 144, 148, 166, 170, 176, 182, 186, 196, 211, 216, 232, 232, 240, 247, 248, 269, 292, 299, 305, 329, 337, 347, 350, 355, 366, 379, 387, 388, 406, 410, 412, 426, 444, 449, 454, 468, 474, 478, 512, 527, 532, 538, 554, 563, 576, 609, 622, 628, 632, 646], "q = (0, 0, 3/2)": [73, 73, 105, 106, 106, 113, 132, 138, 138, 142, 148, 148, 157, 157, 164, 178, 178, 202, 202, 205, 233, 233, 240, 251, 251, 252, 289, 305, 321, 321, 335, 336, 336, 359, 365, 365, 378, 383, 383, 411, 411, 425, 444, 465, 465, 472, 472, 487, 532, 532, 538, 541, 541, 587, 611, 611, 617, 617, 619, 652], "q = (0, 1/2, 1)": [74, 82, 88, 98, 103, 112, 116, 125, 130, 145, 150, 161, 162, 171, 173, 181, 186, 202, 205, 207, 212, 229, 236, 255, 258, 259, 288, 309, 317, 324, 330, 341, 345, 348, 363, 375, 380, 394, 396, 404, 410, 419, 453, 465, 467, 477, 481, 491, 495, 515, 527, 547, 562, 563, 604, 607, 617, 623, 628, 650]}, "dispersion_cm-1": {"(ζ, 0, 0)": {"ζ = 0": [0, 0, 0, 104, 107, 108, 119, 136, 141, 141, 150, 150, 153, 161, 185, 185, 186, 210, 232, 232, 236, 236, 236, 237, 264, 264, 286, 298, 313, 314, 347, 354, 356, 356, 358, 365, 379, 403, 411, 414, 415, 415, 444, 453, 466, 467, 475, 475, 494, 495, 540, 548, 566, 566, 568, 609, 624, 624, 639, 647], "ζ = 3/4*": [72, 82, 93, 97, 101, 113, 120, 130, 136, 141, 144, 152, 161, 168, 172, 178, 183, 195, 203, 216, 227, 232, 241, 250, 254, 262, 288, 301, 319, 327, 334, 336, 345, 357, 363, 373, 384, 387, 395, 410, 412, 419, 455, 463, 468, 474, 480, 481, 503, 517, 537, 538, 550, 579, 591, 604, 616, 625, 635, 650], "ζ = 3/2": [74, 82, 88, 98, 103, 112, 116, 125, 130, 145, 150, 161, 162, 171, 173, 181, 186, 202, 205, 207, 212, 229, 236, 255, 258, 259, 288, 309, 317, 324, 330, 341, 345, 348, 363, 375, 380, 394, 396, 404, 410, 419, 453, 465, 467, 477, 481, 491, 495, 515, 527, 547, 562, 563, 604, 607, 617, 623, 628, 650]}, "(ζ, ζ, 0)": {"ζ = 0": [0, 0, 0, 104, 107, 108, 119, 136, 141, 141, 150, 150, 153, 161, 185, 185, 186, 210, 232, 232, 236, 236, 236, 237, 264, 264, 286, 298, 313, 314, 347, 354, 356, 356, 358, 365, 379, 403, 411, 414, 415, 415, 444, 453, 466, 467, 475, 475, 494, 495, 540, 548, 566, 566, 568, 609, 624, 624, 639, 647], "ζ = 1/3*": [61, 71, 90, 93, 103, 112, 127, 130, 135, 138, 142, 145, 157, 171, 178, 186, 196, 202, 208, 217, 221, 226, 234, 245, 259, 264, 291, 304, 312, 325, 335, 341, 347, 353, 367, 372, 384, 393, 396, 407, 413, 417, 451, 460, 467, 473, 479, 487, 500, 514, 526, 545, 554, 568, 593, 611, 614, 626, 635, 650], "ζ = 1/2": [74, 82, 88, 98, 103, 112, 116, 125, 130, 145, 150, 161, 162, 171, 173, 181, 186, 202, 205, 207, 212, 229, 236, 255, 258, 259, 288, 309, 317, 324, 330, 341, 345, 348, 363, 375, 380, 394, 396, 404, 410, 419, 453, 465, 467, 477, 481, 491, 495, 515, 527, 547, 562, 563, 604, 607, 617, 623, 628, 650]}, "(0, 0, ζ)": {"ζ = 0": [0, 0, 0, 107, 107, 109, 119, 136, 141, 141, 150, 150, 161, 177, 185, 185, 186, 186, 232, 232, 232, 236, 236, 237, 264, 264, 286, 313, 313, 315, 354, 356, 356, 358, 358, 358, 379, 403, 411, 411, 415, 415, 449, 453, 453, 472, 475, 475, 495, 495, 506, 566, 566, 568, 568, 609, 624, 624, 639, 640], "ζ = 3/4*": [67, 67, 96, 102, 104, 104, 119, 129, 129, 143, 154, 154, 160, 167, 167, 183, 183, 194, 211, 211, 226, 243, 243, 252, 257, 257, 284, 305, 322, 322, 331, 347, 347, 364, 364, 367, 391, 391, 391, 415, 415, 417, 459, 459, 460, 476, 476, 479, 507, 507, 518, 553, 553, 582, 582, 591, 622, 628, 628, 646], "ζ = 3/2": [73, 73, 105, 106, 106, 113, 132, 138, 138, 142, 148, 148, 157, 157, 164, 178, 178, 202, 202, 205, 233, 233, 240, 251, 251, 252, 289, 305, 321, 321, 335, 336, 336, 359, 365, 365, 378, 383, 383, 411, 411, 425, 444, 465, 465, 472, 472, 487, 532, 532, 538, 541, 541, 587, 611, 611, 617, 617, 619, 652]}}, "density_of_states": {"bin_width_cm-1": 40, "percent_of_modes": [0, 3, 7, 10, 9, 8, 6, 5, 8, 8, 6, 9, 4, 5, 4, 7, 2]}, "mean_frequency_cm-1": 330, "mean_frequency_by_element_cm-1": {"Y": 193, "Ir": 174, "O": 425}, "debye_temperature_of_the_mean_frequency_K": 633, "widest_gap_cm-1": 18, "branch_groups": [{"branches": 26, "range_cm-1": [0, 269], "kinetic_energy_percent": {"Y": 62, "Ir": 21, "O": 17}}, {"branches": 16, "range_cm-1": [283, 426], "kinetic_energy_percent": {"O": 89}}, {"branches": 18, "range_cm-1": [444, 652], "kinetic_energy_percent": {"O": 96}}], "zero_point_energy_meV_per_atom": 61.4, "vibrational_free_energy_meV_per_atom": {"50 K": 61, "100 K": 60, "200 K": 50, "298 K": 33, "600 K": -57, "1000 K": -232}, "vibrational_entropy_J_per_K_mol_atoms": {"50 K": 1.3, "100 K": 4.9, "200 K": 13.2, "298 K": 20.4, "600 K": 35.7, "1000 K": 47.9}, "isochoric_heat_capacity_J_per_K_mol_atoms": {"50 K": 2.9, "100 K": 8.2, "200 K": 15.9, "298 K": 19.8, "600 K": 23.4, "1000 K": 24.4}, "isochoric_specific_heat_at_298_K_J_per_g_K": 0.356, "mean_on_site_force_constant_N_per_m": {"Y": 239, "Ir": 486, "O": 188}, "rms_displacement_along_one_axis_at_298_K_Å": {"Y": 0.07, "Ir": 0.057, "O": 0.082}, "rms_displacement_along_one_axis_at_0_K_Å": {"Y": 0.035, "Ir": 0.026, "O": 0.055}, "rms_displacement_by_axis_at_298_K_Å": {"Y": {"c": 0.08, "perpendicular to c": 0.065}, "Ir": {"c": 0.065, "perpendicular to c": 0.052}, "O": {"c": 0.092, "perpendicular to c": 0.076}}}, "ground_state": {"method": "r²SCAN", "program": "dft", "energy_above_hull_meV_per_atom": 78, "magnetic_order": "none"}, "notes_on_the_results": {"notes": ["The zone's boundary is listed only where a wave doubles the cell. The softest mode there has 54% of its kinetic energy on Y, 28% on Ir and 18% on O."]}, "run_times": {"this_property": ["r²SCAN single point (20 atoms, 128 k-points): 22 s on 4 vCPUs (AMD EPYC).", "r²SCAN single point, 95 runs: from 17 s (20 atoms, 128 k-points) to 81 s (40 atoms, 64 k-points) on 16 vCPUs (AMD EPYC), summing to 69 min.", "r²SCAN DFPT permittivity and Born charges with their ground state (20 atoms, 54 k-points, further k-points of its own for the field's response): 19 s on 16 vCPUs (AMD EPYC).", "phonopy, phonon spectrum and thermal properties from given force constants (20 atoms): 5 s on 4 vCPUs (AMD EPYC).", "phonopy, phonon density of states from given force constants (20 atoms): 3 s on 4 vCPUs (AMD EPYC).", "phonopy, phonon dispersion from given force constants (20 atoms): 2 s on 4 vCPUs (AMD EPYC).", "Together these used 19 vCPU-hours."]}}